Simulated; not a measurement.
{"formula": "Zn2Ge2AsP3", "space_group": "C2", "property": "point defect", "of": {"defect": "As on P's site", "site": ["P", "4c", 0.2501, 0.2594, 0.7441]}, "method": {"name": "HSE06 supercell at one k-point, with the atoms held where r²SCAN left them after a search in PBEsol, and corrected for its size", "program": "VASP 6.6.1, with our DFT code for the band gap and the permittivities, and pydefect 0.10.1 for the correction", "known_error": "This sort of defect wasn't checked systematically, but donors' levels deeper than 0.1 eV were 0.3 eV from measured ones on average, and anion vacancies' 0.5 eV."}, "notes": ["VASP then ran HSE06 on one of the defect's structures and on the perfect cell, with the atoms held. Those are the states that were stable in r²SCAN or might become so, and the hybrid hasn't tested any other charge. The valence-band top is the perfect cell's highest level, moved by r²SCAN's step from its k-point to the true top, and the gap of 1.8 eV is HSE06's by our DFT code.", "An electron that might trap itself beside it wasn't sought. Only the nearest neighbours are listed, so longer bonds may be left out.", "The remaining notes are on the crystal's structure and ground state.", "The gap in r²SCAN is typically 20 to 30% too narrow, by our tests."], "values": {"host_band_gap_eV": 1.8, "stable_charges": [0], "transition_levels": []}, "structure": {"cell": {"a": 12.142, "b": 5.493, "c": 5.511, "beta": 116.76}, "sites": [["Zn", "4c", 0.1291, 0, 0.8699], ["Ge", "4c", 0.1263, 0.5134, 0.381], ["As", "2a", 0, 0.2564, 0], ["P", "2b", 0, 0.7553, 0.5], ["P", "4c", 0.2501, 0.2594, 0.7441]], "relaxed_in": "r²SCAN", "starting_structure": "a calculated one from the Open Quantum Materials Database"}, "ground_state": {"method": "r²SCAN", "program": "our DFT code", "energy_above_hull_meV_per_atom": 4, "magnetic_order": "none"}, "notes_on_the_results": {"notes": ["Charges from +2 to −2 were calculated, in a supercell of 48 atoms whose images lie 10.2 Å apart. There, at one mean-value k-point, away from Γ, VASP relaxed 14 defect structures with PBEsol, and then, with r²SCAN, the best at each charge that the defect held. A relaxation stops, often at its first step in the second functional, once it is predicted to gain under 4 meV more in the first or 8 meV in the second, and that gain is counted. One that runs out of steps may have up to 50 meV left. The size correction (after Kumagai and Oba) uses a static permittivity of 12.6 to 13.0 by axis. Of two sites it is on the one that is lowest at a charge of 0, by 0.04 eV in PBEsol. Its other charges were started only there, and on another site its levels may differ.", "The defect is neutral at every Fermi level, with no level found in the gap. No positive state was found to be stable in the gap. No negative state was found to be stable in the gap.", "Counting from the valence-band top, the study from r²SCAN's energies, in the same gap, has no level in the gap.", "At a charge of 0, it has 2 Ge at 2.42 Å and 2 Zn at 2.44 Å, where P had 2 Ge at 2.34 Å and 2 Zn at 2.37 Å."]}, "run_times": {"this_property": ["Our DFT code, r²SCAN single point (8 atoms, 60 k-points): 5 s on 4 vCPUs (AMD EPYC 9R45).", "Our DFT code, HSE06 single point with band energies (8 atoms, 5×5×5 k-mesh, bands at 4 k-points): 97 s on 16 vCPUs (AMD EPYC).", "Our DFT code, r²SCAN single point with band energies (8 atoms, 128 k-points, bands at 4 k-points): 7 s on 4 vCPUs (AMD EPYC 9R45).", "Our DFT code, r²SCAN DFPT Γ-point phonons, permittivity and Born charges with their ground state (8 atoms, 96 k-points, 384-point k-mesh for the density and further k-points of its own for the field's response): 97 s on 16 vCPUs (AMD EPYC).", "pydefect, finite-size charge corrections, 11 runs: 2 to 4 s each on 4 vCPUs (AMD EPYC), summing to 26 s.", "Its runs, timed or not, include those on the perfect crystal, and the semilocal search for the defect's structures."]}}